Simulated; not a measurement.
{"formula": "GdIn", "space_group": "P4/mmm", "property": "altermagnetism and spin splitting", "method": {"name": "r²SCAN", "program": "dft", "known_error": "Its classing of a given order agreed with a second analysis for all 137 antiferromagnets in our tests, so it is as sure as the calculated order and structure."}, "notes": ["The remaining notes are on the crystal's structure and ground state.", "r²SCAN can choose the wrong magnetic order in a metal."], "values": {"is_altermagnet": false, "largest_spin_moment_within_a_sphere_μB": 7.42}, "structure": {"cell": {"a": 3.446, "c": 4.531}, "sites": [["Gd", "1a", 0, 0, 0], ["In", "1d", 0.5, 0.5, 0.5]], "relaxed_in": "r²SCAN", "starting_structure": "a measured one from the Crystallography Open Database"}, "ground_state": {"method": "r²SCAN", "program": "dft", "energy_above_hull_meV_per_atom": 0, "magnetic_order": "antiferromagnetic"}, "notes_on_the_results": {"notes": ["In the calculated order, spins are parallel out to 3.45 Å, and opposed in all of the Gd–Gd pairs at 4.53 Å and in none at 4.87 Å. The real crystal's pattern can be another.", "It isn't an altermagnet, since a translation takes one spin's atoms to the other's, which makes the two spins' bands the same at every k-point. None of the orders that were searched is one.", "The remaining notes are on the crystal's structure and ground state.", "The crystal's relaxation began in space group Pm-3m with 2 atoms in the primitive cell, and didn't keep that symmetry."]}}